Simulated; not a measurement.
{"formula": "RbTlRhF6", "space_group": "P312", "property": "relaxed structure and formation energy", "method": {"name": "r²SCAN", "program": "our DFT code", "known_error": "On oxides and halides in our tests, it missed measured formation enthalpies by 0.07 eV per atom and volumes by 1% on average. Its competing phases and elements may have used any of our builds. Put on one zero, their energies agreed within 0.13 meV per atom in nine of ten, but about one magnetic run in fifty ended in another state."}, "notes": ["The values with spin–orbit coupling rest on a further run, with no atom moved and the spins started along c. All the others leave it out. In our tests on six compounds, our DFT code and VASP differed by 0.01 eV per atom on average in the coupling's effect on the formation energy.", "The hull is built from a list of measured and predicted phases of these elements, in the same method. Most of those were relaxed by a learned potential and then loosely by DFT, which in a few left the potential's cell as it was.", "In our tests the cohesive energies of 22 transition metals missed by 0.4 eV per atom on average, and a compound carries its elements' errors in proportion.", "Without spin–orbit coupling, which lowers free atoms of Tl, Pb, Bi and Po, the cohesive energy is too high.", "The formation energy is relative to bcc Rb, hcp Tl, fcc Rh and F₂ molecules.", "Our list of phases has no other structure of this formula, so none was compared.", "Its gap is called direct or indirect in the zone of the magnetic cell, which is twice as large as the crystal's primitive cell and folds its bands.", "The magnetic orders were compared without spin–orbit coupling, which is strong on Rh, and can change which is lowest.", "r²SCAN can choose the wrong magnetic order, or give one to a crystal that really has none."], "caution": "Some of these results are doubtful; see the notes after them.", "values": {"formation_energy_eV_per_atom": -2.137, "energy_above_hull_meV_per_atom": 65, "cohesive_energy_eV_per_atom": 3.64, "band_gap_eV": 0.33, "gap_is_direct": false, "least_direct_gap_eV": 0.4, "density_g_per_cm3": 4.68, "volume_Å3_per_atom": 19.99, "magnetic_order": "antiferromagnetic", "kind_of_order_is_decided_in_this_method": true, "net_moment_μB_per_formula_unit": 0.0, "formation_energy_with_spin_orbit_eV_per_atom": -2.119, "band_gap_with_spin_orbit_eV": 0.24, "dimensions_of_bonding": 3, "is_polar": false, "nearest_neighbours_Å": {"Rh–F": 1.94, "Tl–F": 2.59, "Rb–F": 2.83}, "neighbours": {"Rb": "6 F at 2.83 Å [RbF₆ octahedron, angles 78 to 102°]", "Tl": "6 F at 2.59 Å", "Rh": "6 F at 1.94 Å [RhF₆ octahedron]", "F": "1 Rh at 1.94 Å, 1 Tl at 2.59 Å and 1 Rb at 2.83 Å"}, "shortest_distances_of_other_pairs_Å": {"Tl–Rh": 3.59}, "lowest_mixture_of_other_formulas": [{"formula": "Rb2RhF6", "space_group": "P-3m1", "share_of_atoms": 0.5, "formation_energy_eV_per_atom": -2.463, "structure_is_from": "the Materials Project"}, {"formula": "Tl2RhF7", "space_group": "P2_1/c", "share_of_atoms": 0.278, "formation_energy_eV_per_atom": -1.955, "structure_is_by_analogy": true}, {"formula": "Tl3RhF6", "space_group": "C2/m", "share_of_atoms": 0.139, "formation_energy_eV_per_atom": -1.935, "structure_is_by_analogy": true}, {"formula": "TlRhF4", "space_group": "C2/c", "share_of_atoms": 0.083, "formation_energy_eV_per_atom": -1.897, "structure_is_from": "OQMD"}], "energy_above_that_mixture_meV_per_atom": 65}, "structure": {"cell": {"a": 6.218, "c": 5.373}, "sites": [["Rb", "1a", 0, 0, 0], ["Tl", "1d", "1/3", "2/3", 0.5], ["Rh", "1f", "2/3", "1/3", 0.5], ["F", "6l", 0.408, 0.0761, 0.7022]], "relaxed_in": "r²SCAN", "before_relaxation": {"source": "a calculated one from the Alexandria database", "space_group": "P312", "cell": {"a": 6.331, "c": 5.366}, "sites": [["Rb", "1a", 0, 0, 0], ["Tl", "1d", "1/3", "2/3", 0.5], ["Rh", "1f", "2/3", "1/3", 0.5], ["F", "6l", 0.4075, 0.0752, 0.7043]]}}, "notes_on_the_results": {"notes": ["DFT reaches this structure both by itself and after a learned potential has taken the relaxation's first steps. No distortion of lower symmetry was looked for, except any that an order of spins or orbitals brings, so the crystal may be unstable against one.", "Through its 6 F, Tl shares edges with 3 Rh. Through its 6 F, Rh shares edges with 3 Tl. That count leaves out Rb.", "Spin–orbit coupling changes the gap by at most a third, and on average narrows the direct gaps by under a third of the least one, so the bands are taken not to be inverted by it.", "Without a U, the gap in r²SCAN of a compound with moments on an open d shell can be several times too narrow."]}, "run_times": {"relaxation_and_ground_state": ["The learned potential PET-MAD, first guess at the structure, which DFT may not use (9 atoms): 12 s on 4 vCPUs (AMD EPYC).", "Our DFT code, r²SCAN single point, 9 runs: from 11 s (9 atoms, 4×4×4 k-mesh, spin-polarised) to 41 s (9 atoms, 288 k-points, spin-polarised) on 4 vCPUs (Intel Xeon), summing to 3.4 min.", "Our DFT code, r²SCAN single point, 4 runs (spin-polarised, light settings): from 9 s to 20 s (both of those: 18 atoms, 96 k-points) on 16 vCPUs, summing to 55 s.", "Our DFT code, r²SCAN relaxation, 5 runs (spin-polarised): from 4 s (9 atoms, 150 k-points, 2 steps) to 22 s (9 atoms, 5×5×5 k-mesh, 8 steps) on 16 vCPUs, summing to 58 s.", "Our DFT code, r²SCAN relaxation (9 atoms, 80 k-points, spin-polarised, 4 steps): 40 s on 4 vCPUs (Intel Xeon).", "Our DFT code, r²SCAN single point with band energies, 3 runs (18 atoms, spin-polarised): from 9 s (48 k-points, bands at 9 k-points) to 48 s (144 k-points, bands at 40 k-points) on 16 vCPUs, summing to 71 s.", "Our DFT code, r²SCAN+SOC single point with band energies, 2 runs (18 atoms, 48 k-points): 11 s (bands at 9 k-points) and 18 s (with a search for the band edges over many further k-points) on 16 vCPUs.", "Together these used 74 vCPU-minutes."]}}